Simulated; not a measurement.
{"formula": "CsCoScF6", "space_group": "C2/m", "property": "relaxed structure and formation energy", "method": {"name": "r²SCAN+U (U = 2.3 eV on Co)", "program": "dft", "known_error": "On oxides and halides with a U in our tests, it missed measured formation enthalpies by 0.03 eV per atom and volumes by 1% on average. Its competing phases and elements may have used any of our builds. Put on one zero, their energies agreed within 0.13 meV per atom in nine of ten, but about one magnetic run in fifty ended in another state."}, "notes": ["A learned potential took the relaxation's first steps, and DFT finished it. No distortion of lower symmetry was looked for, except any that an order of spins or orbitals brings, so the crystal may be unstable against one.", "The hull is built from a list of measured and predicted phases of these elements, in the same method. Most of those were relaxed by a learned potential and then loosely by DFT, which in a few left the potential's cell as it was.", "The energies of the metals with a U, and of O₂, F₂ and Cl₂, each have a shift that is fitted to measured formation enthalpies.", "In our tests on fluorides of Cr and Co, the method favoured the metal's higher valence by about 0.2 eV per metal atom, which bears on the energy above the hull.", "A label such as Sc1 counts that element's sites, in the structure's order.", "The formation energy is relative to bcc Cs, Co's fitted energy, hcp Sc (ferromagnetic in r²SCAN, unlike the real metal; the moments lower that metal by about 40 meV per Sc atom) and F₂'s fitted energy.", "In our tests on five chlorides and bromides, the gap in r²SCAN with a U was up to 1.5 eV too narrow. We have tested no fluoride, whose gap may be several eV too narrow.", "r²SCAN+U can choose the wrong magnetic order, or give one to a crystal that really has none.", "With a U, an order of the d orbitals can distort a crystal far more than it really does."], "caution": "Some of these results are doubtful; see the notes after them.", "structure": {"cell": {"a": 13.161, "b": 7.429, "c": 7.626, "beta": 125.36}, "sites": [["Cs", "4i", 0.3988, 0, 0.6525], ["Co", "4e", 0.25, 0.25, 0], ["Sc", "2a", 0, 0, 0], ["Sc", "2c", 0, 0, 0.5], ["F", "4i", 0.0683, 0, 0.3183], ["F", "4i", 0.3165, 0, 0.0603], ["F", "8j", 0.121, 0.1952, 0.0634], ["F", "8j", 0.1207, 0.1956, 0.6789]], "relaxed_in": "r²SCAN+U (U = 2.3 eV on Co)", "before_relaxation": {"source": "a calculated one from the Alexandria database", "space_group": "Imma", "cell": {"a": 7.506, "b": 7.723, "c": 10.864}, "sites": [["Cs", "4e", 0, 0.25, 0.6038], ["Co", "4c", 0.25, 0.25, 0.25], ["Sc", "4a", 0, 0, 0], ["F", "4e", 0, 0.25, 0.316], ["F", "4e", 0, 0.25, 0.9322], ["F", "16j", 0.1948, 0.0575, 0.1211]]}}, "values": {"formation_energy_eV_per_atom": -3.401, "energy_above_hull_meV_per_atom": 0, "band_gap_eV": 3.89, "gap_is_direct": true, "least_direct_gap_eV": 3.89, "density_g_per_cm3": 3.83, "volume_Å3_per_atom": 16.89, "magnetic_order": "antiferromagnetic", "kind_of_order_is_decided_in_this_method": true, "net_moment_μB_per_formula_unit": 0.0, "dimensions_of_bonding": 3, "is_polar": false, "nearest_neighbours_Å": {"Co–F": 1.99, "Sc–F": 2.0, "Cs–F": 3.06}, "neighbours": {"Cs": "13 F at 3.06 to 3.84 Å [5 more F at 3.99 to 4.08 Å]", "Co": "6 F (2 at 1.99 and 4 at 2.06 Å) [CoF₆ octahedron, angles 86 to 94°]", "Sc1 and Sc2": "6 F at 2.00 to 2.04 Å [ScF₆ octahedron, angles 87 to 93°]", "F1": "2 Sc at 2.04 Å (138° apart) and 3 Cs (1 at 3.55 and 2 at 3.73 Å)", "F2": "2 Co at 1.99 Å (138° apart) and 1 Cs at 3.06 Å", "F3 and F4": "1 Sc at 2.00 Å, 1 Co at 2.06 Å (Sc–F–Co 138°) and 2 Cs at 3.25 to 3.61 Å"}, "shortest_distances_of_other_pairs_Å": {"Co–Co": 3.71, "Co–Sc": 3.78, "Sc–Sc": 3.81}, "lowest_mixture_of_other_formulas": [{"formula": "CsScF4", "space_group": "Pmmn", "share_of_atoms": 0.667, "formation_energy_eV_per_atom": -3.914, "structure_is_by_analogy": true}, {"formula": "CoF2", "space_group": "P4_2/mnm", "share_of_atoms": 0.333, "formation_energy_eV_per_atom": -2.363, "structure_is_from": "the Materials Project"}], "energy_above_that_mixture_meV_per_atom": -4}, "notes_on_the_results": {"notes": ["The crystal's relaxation began in space group Imma with 18 atoms in the primitive cell, and didn't keep that symmetry.", "Through its 6 F, Co shares corners with 2 Co (Co–F–Co 138°) and 4 Sc. Through its 6 F, each Sc shares corners with 4 Co and 2 Sc (Sc–F–Sc 138°). That count leaves out Cs.", "No other structure of this formula was found to lie lower.", "Occupations of the d shells' natural orbitals, out of 1 for each spin, with U = 2.3 eV on Co: Co, majority 1.00 × 4, 0.99 and minority 1.00 × 2, 0.10, 0.07, 0.03.", "The electrons with a U may settle in several states, and this is the lowest that a search found in this cell. The orbitals with a U have less symmetry than the starting structure, and the atoms were free to follow.", "The band gap is direct, at Γ. The valence bands are as high at the zone-boundary point k = (0, 0, 0.5), to within 0.01 eV. The conduction bands are as low at the zone-boundary point k = (0.5, 0.5, 0), to within 0.01 eV. Here k is in the reciprocal axes of the conventional cell."]}, "run_times": {"relaxation_and_ground_state": ["The learned potential PET-OMat, first guess at the structure, which DFT may not use (18 atoms): 7 s on 4 vCPUs (AMD EPYC).", "r²SCAN+U single point, 13 runs (18 atoms): from 5 s (3×3×3 k-mesh, light settings) to 18 s (3×3×3 k-mesh, spin-polarised) on 4 vCPUs, summing to 2.4 min.", "r²SCAN+U single point, 8 runs (spin-polarised, light settings): from 8 s (18 atoms, 3×3×3 k-mesh) to 29 s (36 atoms, 16 k-points) on 16 vCPUs, summing to 2.5 min.", "r²SCAN+U search for the lowest filling of the orbitals, 3 runs (18 atoms, 2×2×2 k-mesh, spin-polarised, light settings): 17 s to 3.2 min each on 4 vCPUs (AMD EPYC), summing to 6.0 min.", "r²SCAN+U relaxation, 5 runs (18 atoms, spin-polarised): from 10 s (3×3×3 k-mesh, 2 steps) to 45 s (5×5×5 k-mesh, 4 steps) on 16 vCPUs (Intel Xeon), summing to 1.8 min.", "r²SCAN+U single point with band energies, 2 runs (18 atoms, 5×5×5 k-mesh, spin-polarised): 41 s (bands at 74 k-points) and 53 s (bands at 133 k-points) on 16 vCPUs (Intel Xeon).", "Together these used 2.1 vCPU-hours."]}}